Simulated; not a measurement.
{"formula": "Ga3AlAs4", "space_group": "P-43m", "property": "phonon-limited carrier mobility", "of": {"carriers": "electrons"}, "method": {"name": "Iterated Boltzmann equation with all phonons and electron–phonon matrix elements in PBEsol at the structure given, dipoles and quadrupoles included, on bands that our own script fitted to HSE06's, without spin–orbit coupling", "program": "ABINIT 10.8.3, and our DFT code for HSE06's bands", "known_error": "It leaves out defects, dopants and two-phonon scattering, and in our tests on ten mobilities it gave 0.7 to 3.2 times the measured value, and typically 1.7 times."}, "notes": ["The mobility is the ordered model's. Order can split the bands' edges, and scattering by disorder is left out, so the disordered alloy's may be several times lower.", "The remaining notes are on the crystal's structure and ground state.", "The gap in r²SCAN is typically 20 to 30% too narrow, by our tests."], "caution": "Some of these results are doubtful; see the notes after them.", "values": {"drift_mobility_300K_cm2_per_V_s": 5800, "weighted_mobility_300K_cm2_per_V_s": 160, "diffusion_coefficient_300K_cm2_per_s": 150, "momentum_relaxation_time_300K_fs": 320, "acoustic_branches_share_of_resistance_to_nearest_5_percent": 10, "conductivity_mass_300K_in_electron_masses": 0.097, "density_of_states_mass_of_all_valleys_300K_in_electron_masses": 0.091, "effective_density_of_states_300K_1e19_per_cm3": 0.069, "modelled_seebeck_coefficient_at_1e18_per_cm3_300K_microvolt_per_K": -160, "modelled_highest_power_factor_300K_microwatt_per_cm_K2": 20, "electronic_permittivity": 10.4, "static_permittivity": 12.4, "highest_phonon_energy_meV": 45}, "structure": {"cell": {"a": 5.671}, "sites": [["Ga", "3c", 0, 0.5, 0.5], ["Al", "1a", 0, 0, 0], ["As", "4e", 0.2498, 0.2498, 0.2498]], "relaxed_in": "r²SCAN", "starting_structure": "an ordered model of a disordered alloy, made by putting other elements into a structure from the Materials Project or the Crystallography Open Database and relaxing it with the learned potential PET-OMat"}, "ground_state": {"method": "r²SCAN", "program": "our DFT code", "energy_above_hull_meV_per_atom": 3, "magnetic_order": "none"}, "notes_on_the_results": {"notes": ["Of the electrons, 97% lie in one valley at Γ and 3% in one valley at R (132 meV further from the gap).", "The permittivities are PBEsol's, with its gap widened by 0.94 eV, as much as HSE06 widens it between PBEsol's edges. 1/ε∞ − 1/ε₀, together with the polar phonons' energy, sets how strongly those of long wavelength scatter. At shorter wavelengths the scattering keeps more of PBEsol's own screening.", "The Seebeck coefficient and the power factor are from a model with these carriers alone, in which the conductivity is a power of the energy, fitted to the Boltzmann equation's solution. The power factor is the highest within the doping that the model covers, at about 9 × 10¹⁷ per cm³. The model leaves out scattering by dopants, screening by their carriers, and phonon drag. In our tests on 19 samples of seven crystals, within the doping that it covers, the model gave 0.3 to 1.4 times the measured Seebeck coefficients, and typically 0.8 times. It gave 1.2 to 6 times four measured power factors.", "With PBEsol's own bands (conductivity mass 0.057 mₑ) and electronic permittivity (13.0), the mobility would be about 3 times as high. With a third as many wavevectors for the carriers, the mobility is 3% higher.", "PBEsol's direct gap at the edge is only 0.73 eV, so it mixes the valence and conduction states too much, which tends to make the mobility too high."]}, "run_times": {"this_property": ["ABINIT, PBEsol search for band valleys with its ground state (8 atoms): 5.0 min on 32 vCPUs (Intel Xeon).", "ABINIT, PBEsol DFPT electron–phonon coupling with its ground state and iterative Boltzmann mobilities (8 atoms, 3×3×3 q-mesh, k-meshes up to 92×92×92 near the band edge): 91 min on 60 vCPUs (AMD EPYC)."]}}